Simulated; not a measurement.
{"formula": "Zn2CoWO6", "space_group": "R3", "property": "altermagnetism and spin splitting", "method": {"name": "r²SCAN+U (U = 2.3 eV on Co and 3 eV on W)", "program": "dft", "known_error": "Its classing of a given order agreed with a second analysis for all 137 antiferromagnets in our tests, so it is as sure as the calculated order and structure."}, "notes": ["The values leave out spin–orbit coupling.", "The remaining notes are on the crystal's structure and ground state.", "In our tests on oxides, the gap in r²SCAN with a U missed measured ones by 0.5 eV on average, and was about as often too wide as too narrow.", "r²SCAN+U can choose the wrong magnetic order, or give one to a crystal that really has none."], "values": {"is_altermagnet": false, "largest_spin_moment_within_a_sphere_μB": 2.6}, "structure": {"cell": {"a": 5.184, "c": 13.841}, "sites": [["Zn", "3a", 0, 0, 0], ["Zn", "3a", 0, 0, 0.4615], ["Co", "3a", 0, 0, 0.7103], ["W", "3a", 0, 0, 0.2124], ["O", "9b", 0.0147, 0.645, 0.9471], ["O", "9b", 0.0494, 0.3676, 0.7831]], "relaxed_in": "r²SCAN+U (U = 2.3 eV on Co and 3 eV on W)", "starting_structure": "a calculated one from the Materials Project"}, "ground_state": {"method": "r²SCAN+U", "program": "dft", "energy_above_hull_meV_per_atom": 57, "magnetic_order": "antiferromagnetic"}, "notes_on_the_results": {"notes": ["In the calculated order, spins are parallel out to 5.18 Å, and opposed in all of the Co–Co pairs at 5.50 Å and in all at 7.56 Å. The real crystal's pattern can be another.", "It isn't an altermagnet, since a translation takes one spin's atoms to the other's, which makes the two spins' bands the same at every k-point. None of the orders that were searched is one.", "The remaining notes are on the crystal's structure and ground state.", "The crystal's relaxation began in space group P1 with 10 atoms in the primitive cell, and ended within 0.03 Å of the higher symmetry of space group R3."]}}